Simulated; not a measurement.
{"formula": "La2YScO", "space_group": "P4/mmm", "property": "Bader charges", "method": {"name": "r²SCAN+rVV10, with Bader's analysis of the density", "program": "our DFT code", "known_error": "In our tests on over 100 crystals, our DFT code's and VASP's mean charges of an element differed by 0.01 e in the median, and by about 0.3 e at most, in perchlorates, where our DFT code's match a calculation with all the electrons."}, "notes": ["A Bader charge is not an oxidation state: in a salt it's usually smaller, and in an alloy it also counts how the atoms share the space.", "Our own script averages the atoms' charges, and gives any maximum of the density on a bond between two like atoms of a non-metal or metalloid to those atoms.", "Electrons between the atoms, as in an electride, count as an atom's unless the density has a maximum there."], "values": {"mean_charges_e": {"La": 0.5, "Y": 0.73, "Sc": -0.22, "O": -1.5}, "mean_basin_volumes_Å3": {"La": 30.3, "Y": 24.4, "Sc": 29.1, "O": 12.9}}, "structure": {"cell": {"a": 5.27, "c": 4.575}, "sites": [["La", "2e", 0, 0.5, 0.5], ["Y", "1a", 0, 0, 0], ["Sc", "1c", 0.5, 0.5, 0], ["O", "1b", 0, 0, 0.5]], "relaxed_in": "r²SCAN+rVV10", "starting_structure": "a calculated one from the Alexandria database"}, "ground_state": {"method": "r²SCAN+rVV10", "program": "our DFT code", "energy_above_hull_meV_per_atom": 41, "magnetic_order": "none"}, "run_times": {"this_property": ["Our DFT code, r²SCAN+rVV10 single point with Bader charges (5 atoms, 686 k-points): 33 s on 4 vCPUs (Intel Xeon)."]}}